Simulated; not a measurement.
{"formula": "Pu4ZrO10", "space_group": "R-3m", "property": "relaxed structure and formation energy", "method": {"name": "r²SCAN", "program": "dft", "known_error": "On compounds of Pa to Cm in our tests, with or without rVV10, it missed over 50 measured formation enthalpies by 0.07 to 0.08 eV per atom and 147 volumes by 2.2% on average."}, "notes": ["A learned potential took the relaxation's first steps, and DFT finished it. No distortion of lower symmetry was looked for, except any that an order of spins or orbitals brings, so the crystal may be unstable against one.", "The hull is built from a list of measured and predicted phases of these elements, in the same method. Most of those were relaxed by a learned potential and then loosely by DFT, which in a few left the potential's cell as it was.", "In our tests the cohesive energies of 22 transition metals missed by 0.4 eV per atom on average, and a compound carries its elements' errors in proportion.", "In our tests the cohesive energies of Th to Cm missed by up to 1 eV per atom.", "The density takes Pu's mass number as 244.", "A label such as Pu1 counts that element's sites, in the structure's order.", "A partly filled 5f shell has several states in r²SCAN, and a calculation can end in one that is up to 0.1 eV per atom above the lowest, with another gap and another ranking of the magnetic orders.", "The moments on plutonium are the spins alone, without the orbital moment, which opposes the spin and is usually as large or larger. The real moments on plutonium, and their order, may be quite different, or they may vanish.", "Plutonium has no stable isotope, so this crystal is radioactive.", "r²SCAN can choose the wrong magnetic order, or give one to a crystal that really has none."], "values": {"formation_energy_eV_per_atom": -3.584, "energy_above_hull_meV_per_atom": 29, "cohesive_energy_eV_per_atom": 6.72, "band_gap_eV": 0.81, "gap_is_direct": false, "least_direct_gap_eV": 1.19, "density_g_per_cm3": 10.68, "volume_Å3_per_atom": 12.72, "magnetic_order": "ferrimagnetic", "kind_of_order_is_decided_in_this_method": true, "net_moment_μB_per_formula_unit": 0.0, "dimensions_of_bonding": 3, "is_polar": false, "nearest_neighbours_Å": {"Zr–O": 2.17, "Pu–O": 2.31}, "neighbours": {"Pu1 and Pu2": "8 O at 2.31 to 2.42 Å [PuO₈ cube]", "Zr": "8 O (2 at 2.17 and 6 at 2.27 Å) [ZrO₈ cube]", "O1": "1 Zr at 2.17 Å and 3 Pu at 2.32 Å", "O2, O3 and O5": "4 Pu at 2.31 to 2.42 Å", "O4": "3 Zr at 2.27 Å and 1 Pu at 2.32 Å"}, "shortest_distances_of_other_pairs_Å": {"Pu–Zr": 3.68, "Pu–Pu": 3.77, "Zr–Zr": 3.77}, "lowest_mixture_of_other_formulas": [{"formula": "PuO2", "space_group": "Fm-3m", "share_of_atoms": 0.8, "formation_energy_eV_per_atom": -3.581, "structure_is_from": "the Materials Project"}, {"formula": "ZrO2", "space_group": "P2_1/c", "share_of_atoms": 0.2, "formation_energy_eV_per_atom": -3.742, "structure_is_from": "the Materials Project"}], "energy_above_that_mixture_meV_per_atom": 29}, "structure": {"cell": {"a": 3.773, "c": 46.433}, "sites": [["Pu", "6c", 0, 0, 0.201], ["Pu", "6c", 0, 0, 0.3971], ["Zr", "3a", 0, 0, 0], ["O", "6c", 0, 0, 0.0467], ["O", "6c", 0, 0, 0.1491], ["O", "6c", 0, 0, 0.253], ["O", "6c", 0, 0, 0.3472], ["O", "6c", 0, 0, 0.4491]], "relaxed_in": "r²SCAN", "before_relaxation": {"source": "a calculated one from the Alexandria database", "space_group": "R-3m", "cell": {"a": 3.772, "c": 46.331}, "sites": [["Pu", "6c", 0, 0, 0.2006], ["Pu", "6c", 0, 0, 0.3983], ["Zr", "3a", 0, 0, 0], ["O", "6c", 0, 0, 0.0474], ["O", "6c", 0, 0, 0.1498], ["O", "6c", 0, 0, 0.2515], ["O", "6c", 0, 0, 0.3479], ["O", "6c", 0, 0, 0.449]]}}, "notes_on_the_results": {"notes": ["Through its 8 O, Pu1 shares edges with 12 Pu. Through its 8 O, Pu2 shares edges with 9 Pu and 3 Zr. Through its 8 O, Zr shares edges with 6 Pu and 6 Zr.", "The formation energy is relative to distorted δ-Pu (not its usual form, antiferromagnetic in r²SCAN, unlike the real metal), ω-Zr (lower in r²SCAN than its usual form) and O₂ molecules.", "Another structure of this formula, one built by analogy with a form of U₄ZrO₁₀, in space group C2/m, is level with the crystal, and has nearly the same volume.", "Its opposed Pu moments are equal, as in an antiferromagnet, and it counts as ferrimagnetic only because no symmetry relates their sites.", "The band gap is indirect, from Γ to a point near k = (0.33, 0.33, 0). Both edges of the gap belong to the spin of the positive moments. The least direct gap within one spin lies at a point near k = (0.23, 0.23, 0.15). r²SCAN puts the filled 5f levels of plutonium too high and the empty ones too low, so the real gap may be much wider than r²SCAN's, as it was by 1.5 to 2 eV in our tests of three dioxides. Here k is in the reciprocal axes of the conventional cell.", "Its bands and formation energy have no values with spin–orbit coupling, since the further runs for that didn't find the crystal's gap again, even without the coupling. Those runs have no gap, with the coupling or without it."]}, "run_times": {"relaxation_and_ground_state": ["The learned potential PET-OMat, first guess at the structure, which DFT may not use (15 atoms): 11 s on 4 vCPUs (AMD EPYC).", "r²SCAN single point, 10 runs (15 atoms, spin-polarised): from 35 s (64 k-points) to 2.4 min (200 k-points) on 4 vCPUs (Intel Xeon), summing to 14 min.", "r²SCAN single point, 15 runs (spin-polarised): from 17 s (30 atoms, 64 k-points, light settings) to 7.7 min (30 atoms, 100 k-points) on 16 vCPUs, summing to 36 min.", "r²SCAN relaxation, 5 runs (spin-polarised): from 58 s (15 atoms, 200 k-points, 6 steps) to 3.3 min (30 atoms, 24 k-points, 6 steps) on 16 vCPUs, summing to 11 min.", "r²SCAN single point, with its SCF unconverged (30 atoms, 64 k-points, spin-polarised, light settings): 3.9 min on 16 vCPUs (Intel Xeon).", "r²SCAN single point with band energies, 6 runs (15 atoms, 200 k-points, spin-polarised): from 24 s (bands at 90 k-points) to 2.3 min (bands at 40 k-points) on 16 vCPUs, summing to 7.6 min.", "r²SCAN single point with band energies (15 atoms, 100 k-points, bands at 16 k-points, spin-polarised): 76 s on 4 vCPUs (Intel Xeon).", "r²SCAN+SOC single point with band energies (15 atoms, 100 k-points, bands at 16 k-points): 2.3 min on 16 vCPUs (Intel Xeon).", "Together these used 17 vCPU-hours."]}}